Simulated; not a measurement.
{"what": "The passage of one Zn atom through monolayer 1H-MoS₂ with a vacancy of one Mo and three of its S neighbours (cut from the upper face).", "series": ["Metals through monolayer 1H-MoS₂ with a vacancy of one Mo and three of its S neighbours (cut from the upper face) (the metal changes)", "Zn through openings in monolayer 1H-MoS₂ (the opening changes)"], "method": "Plane-wave PAW DFT in our DFT code, with a smooth cutoff about 450 eV, Gaussian smearing of 0.01 eV, a dipole correction and a search for lower electronic states at each minimum and top. Structures, and every value that names no other method, are from r²SCAN+rVV10 on Γ alone, at its own lattice constant. The values of HSE06+rVV10, rev-vdW-DF2, RPBE are single points at those structures, and not their own minima or saddles. HSE06's rVV10 has our DFT code's own fitted damping. RPBE has no dispersion. Each value under energies includes the change that r²SCAN+rVV10 gave on a Γ-centred 3×3 k-mesh. The periodic cell is neutral, with one guest, and the sheet free-standing, with no substrate, metal film or field. Energies are static, with no zero-point or thermal terms, and with collinear spin and no spin–orbit coupling.", "search": "The learned potential PET-MAD-S 1.6 proposed the structures: it dropped the atom on up to ten spots of each face (or of one, where they're alike) and put it at 16 random places in the sheet, all within 2.4 Å of the defect's middle. The minima and tops given here were then relaxed in r²SCAN+rVV10, with every atom free and the cell fixed, the tops by a climbing elastic band. The atom was also dropped into the widest channel in r²SCAN+rVV10 itself. The path is the lowest over all those hops, which may be joined through copies by symmetry. Hops that looked far lower than the highest weren't climbed. No path was tried on which the atom stays behind in place of one of the sheet's, so a lower route may exist.", "lab_check": "The barriers are unchecked, as we found no measured one for a metal's passage through a known opening. Against related measurements, mostly on supported sheets or bulk crystals, r²SCAN+rVV10 missed two of our marks. Taking a top under the free atom's energy plus 0.3 eV as passable, it gave 4 of 5 reported outcomes (3 of them inferred with DFT's help), but not the only one that was blocked, Au at bilayer silica. For K on graphene it gave a binding 46% (0.46 eV) stronger, and a height just over 7% lower, than those on graphite, against marks of 25% and 7%. It met our marks on 6 bond lengths in graphene's holes (1.2% off on average; 4 are EXAFS fits of N-doped carbon powders) and on adatoms' sites and magnetism (5 of 6 right, but not Co's site).", "known_errors": "The search can miss a lower path or minimum. A second one, with other random starts and twice the effort, moved 5 of 58 random cases' barriers by over 0.1 eV: one down by 0.4 eV (53%), and four up by 8 to 14%. Another learned potential led DFT to a barrier over 0.1 eV lower in 2 of 27 (by 4 to 5%), and to such a deeper minimum in 1 of 28 (by 7% of its binding). Cells about twice as large moved 10 barriers by 0.05 eV on average (1.5% of their mean, but 45% of the smallest), and their binding energies by up to 7%, though the cases that depend most on the k-mesh weren't among them. In 4 cases VASP, on the same structures, differed by up to 0.02 eV in the barrier (at most 8%) and up to 0.13 eV in the binding energy (29% of that one).", "definitions": "A minimum counts if the guest has pulled none of the sheet's atoms from its place and lies within 3.2 Å of the defect's axis, or else only where no other was found. A landing is the lowest such one that an atom dropped from that side relaxed into, which can lie within the sheet, or at which the proposed paths stopped at over 2.1 Å from the middle on that side, if the way from there has the same top. A barrier is the path's top over that landing, so it leaves out the energy to get away again afterwards. The binding energy is the free atom's and the empty sheet's, less that of the deepest minimum that counts, which needn't lie on the path. A height is over the sheet's middle plane, as that lies about the atom. The solid metal is hcp Zn.", "empty_sheet": {"cell": "Mo26S51", "unstrained_lattice_constant_A": 3.172, "faces_are_alike": false, "widest_straight_channel_radius_to_the_nuclei_A": 1.73, "cell_moment_muB": {"r²SCAN+rVV10": 0.0, "HSE06+rVV10": 0.0, "rev-vdW-DF2": 0.0, "RPBE": 0.0}, "highest_filled_and_lowest_empty_level_from_the_upper_vacuum_eV": {"r²SCAN+rVV10": [-5.88, -4.88], "HSE06+rVV10": [-6.18, -4.74]}, "about": "This is the lowest form that was found from starts near the plain cut. One whose atoms have hopped to other sites could be lower.", "largest_move_as_the_opening_relaxed_A": 2.43, "rebuilt": "Its lowest form that was found, which is used here, has moved one S from a height of -1.6 to 0.8 Å."}, "free_atom_moment_muB": {"r²SCAN+rVV10": 0.0, "HSE06+rVV10": 0.0, "rev-vdW-DF2": 0.0, "RPBE": 0.0}, "outcome": "From above the atom relaxes as far as it does from below, so no barrier was found on the way in. What holds it back is the depth of its minimum. From below, another drop stopped further out, at a height of -3.4 Å and 1.4 eV higher in r²SCAN+rVV10, and the hop in from there wasn't climbed. In r²SCAN+rVV10 the opening holds the atom 1.6 eV more tightly than the perfect sheet does, so getting away costs more than passing.", "energies": {"barrier_from_above_eV": {"r²SCAN+rVV10": 0.0}, "barrier_from_below_eV": {"r²SCAN+rVV10": 0.0}, "binding_energy_eV": {"r²SCAN+rVV10": 1.85, "HSE06+rVV10": 1.77, "rev-vdW-DF2": 1.27, "RPBE": 0.82}, "deepest_minimum_over_the_solid_metal_eV": {"r²SCAN+rVV10": -0.16}, "deepest_minimum_over_an_adatom_on_the_perfect_sheet_eV": {"r²SCAN+rVV10": -1.65, "HSE06+rVV10": -1.56, "rev-vdW-DF2": -1.12, "RPBE": -0.97}}, "agreement": {"binding_energy": "The 4 functionals span 1.03 eV (56% of r²SCAN+rVV10's value), and agree on the sign."}, "landing_from_above": {"height_A": 0.01, "nearest_neighbours_A": {"S": [2.26, 2.28, 2.29], "Mo": [2.82, 2.84]}, "guest_hirshfeld_moment_muB": 0.0, "guest_bader_charge_e": 0.61, "largest_move_of_a_sheet_atom_A": 0.48, "cell_moment_muB": {"r²SCAN+rVV10": 0.0, "HSE06+rVV10": 0.0, "rev-vdW-DF2": 0.0, "RPBE": 0.0}, "highest_filled_and_lowest_empty_level_from_the_upper_vacuum_eV": {"r²SCAN+rVV10": [-5.83, -5.25], "HSE06+rVV10": [-6.16, -5.11]}}, "landing_from_below": {"height_A": 0.01, "nearest_neighbours_A": {"S": [2.27, 2.28, 2.28], "Mo": [2.83, 2.84]}, "guest_hirshfeld_moment_muB": 0.0, "guest_bader_charge_e": 0.61, "largest_move_of_a_sheet_atom_A": 0.48, "cell_moment_muB": {"r²SCAN+rVV10": 0.0, "HSE06+rVV10": 0.0, "rev-vdW-DF2": 0.0, "RPBE": 0.0}, "highest_filled_and_lowest_empty_level_from_the_upper_vacuum_eV": {"r²SCAN+rVV10": [-5.83, -5.25], "HSE06+rVV10": [-6.16, -5.11]}}, "structures": {"about": "Cartesian positions in Å, from r²SCAN+rVV10, of the guest and of 24 of the sheet's atoms about its way.", "cell": [[14.276, 8.242, 0.0], [-14.276, 8.242, 0.0], [0.0, 0.0, 17.0]], "empty": ["Mo 3.17 0.05 -0.02", "S 4.70 -0.86 1.54", "S -3.02 1.74 1.44", "S -3.20 1.85 -1.69", "S 1.18 -0.68 0.83", "Mo -1.60 2.76 -0.19", "S 0.07 1.60 -1.20", "S -1.56 4.50 1.46", "S -1.61 4.60 -1.66", "Mo 1.65 2.79 -0.08", "S 3.13 1.86 1.53", "S 3.20 1.80 -1.61", "S 1.57 4.56 1.51", "S 1.64 4.57 -1.62", "Mo -1.59 -2.82 -0.08", "S -0.04 -3.64 1.53", "S 0.04 -3.67 -1.61", "Mo 1.54 -2.77 -0.02", "S -3.16 -3.64 1.51", "S -3.14 -3.70 -1.62", "S -4.68 -0.89 1.46", "S -4.79 -0.90 -1.66", "Mo -3.19 0.00 -0.19", "S -1.35 -0.86 -1.20"], "landing_from_above": ["Zn -0.32 0.20 0.02", "Mo 3.15 0.02 0.00", "S 4.70 -0.86 1.55", "S -3.05 1.76 1.47", "S -3.19 1.84 -1.66", "S 1.30 -0.75 1.29", "Mo -1.58 2.72 -0.15", "S 0.10 1.77 -1.59", "S -1.54 4.48 1.47", "S -1.60 4.57 -1.65", "Mo 1.61 2.78 -0.12", "S 3.10 1.87 1.51", "S 3.20 1.77 -1.60", "S 1.56 4.54 1.50", "S 1.64 4.59 -1.63", "Mo -1.60 -2.79 -0.12", "S -0.07 -3.62 1.52", "S 0.06 -3.66 -1.60", "Mo 1.56 -2.74 0.00", "S -3.16 -3.62 1.50", "S -3.15 -3.71 -1.63", "S -4.65 -0.90 1.47", "S -4.75 -0.90 -1.65", "Mo -3.15 0.01 -0.15", "S -1.47 -0.97 -1.57"], "landing_from_below": ["Zn -0.32 0.20 0.02", "Mo 3.15 0.02 0.00", "S 4.70 -0.86 1.55", "S -3.05 1.77 1.47", "S -3.19 1.84 -1.66", "S 1.30 -0.75 1.29", "Mo -1.58 2.72 -0.15", "S 0.10 1.77 -1.58", "S -1.54 4.48 1.47", "S -1.60 4.57 -1.65", "Mo 1.61 2.78 -0.12", "S 3.10 1.87 1.52", "S 3.20 1.77 -1.60", "S 1.56 4.54 1.50", "S 1.64 4.59 -1.63", "Mo -1.60 -2.79 -0.12", "S -0.07 -3.62 1.52", "S 0.06 -3.66 -1.60", "Mo 1.56 -2.74 0.00", "S -3.16 -3.62 1.50", "S -3.15 -3.71 -1.63", "S -4.65 -0.90 1.47", "S -4.75 -0.90 -1.65", "Mo -3.15 0.01 -0.15", "S -1.47 -0.97 -1.57"]}, "run_times": ["relaxation with r²SCAN+rVV10 in our DFT code (3 atoms): 6 s on 8 vCPUs (AMD EPYC).", "starting structures, relaxed by the learned potential PET-MAD-S 1.6 (77 atoms): 66 s on 4 vCPUs (AMD EPYC).", "r²SCAN+rVV10 relaxations in our DFT code, with searches for lower electronic states, 32 runs (77 to 78 atoms): 94 to 564 s each on 16 vCPUs (AMD EPYC, AMD EPYC 9755, Intel Xeon).", "a search for resting places and paths, by the learned potential PET-MAD-S 1.6 (78 atoms): 163 s on 8 vCPUs (Intel Xeon).", "single points in our DFT code, with searches for lower electronic states, by r²SCAN+rVV10, rev-vdW-DF2, RPBE, 4 runs (1 to 78 atoms): 27 to 1,626 s each on 16 vCPUs (AMD EPYC).", "HSE06+rVV10 single point in our DFT code, started from r²SCAN+rVV10's, with searches for lower electronic states, 4 runs (1 to 78 atoms): 12 to 110 s each on one H200.", "r²SCAN+rVV10 relaxation of the solid metal in our DFT code (2 atoms): 20 s on 8 vCPUs (AMD EPYC)."]}